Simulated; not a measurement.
{"formula": "Ca5Sn2N6", "space_group": "C2/m", "property": "spin–orbit splittings at the band edges", "method": {"name": "r²SCAN with spin–orbit coupling", "program": "dft", "known_error": "In our tests on 11 semiconductors with no atom heavier than tellurium, r²SCAN's split-off energies were typically 5% under the measured ones (in Carrier and Wei, arXiv:cond-mat/0403409), while its gaps are usually too narrow, and its spin splittings have had only one test against measurement (Sakano et al., arXiv:1205.3005)."}, "notes": ["The bands, and so the gap, were made self-consistent with spin–orbit coupling, with no atom moved.", "The crystal has an inversion, which with time reversal keeps every level twofold, so no band's spins are split.", "The remaining notes are on the crystal's structure and ground state.", "The gap in r²SCAN is typically 20 to 30% too narrow, by our tests."], "caution": "The crystal's structure or ground state is in some doubt; see the notes after the results.", "structure": {"cell": {"a": 6.545, "b": 10.809, "c": 12.191, "beta": 93.76}, "sites": [["Ca", "4g", 0, 0.2343, 0], ["Ca", "4h", 0, 0.2546, 0.5], ["Ca", "4i", 0.0747, 0, 0.7188], ["Ca", "8j", 0.0434, 0.3266, 0.7579], ["Sn", "4i", 0.2938, 0, 0.4392], ["Sn", "4i", 0.3056, 0, 0.9366], ["N", "4i", 0.3784, 0, 0.1056], ["N", "4i", 0.3921, 0, 0.6085], ["N", "8j", 0.1756, 0.1578, 0.3689], ["N", "8j", 0.2113, 0.1627, 0.8634]], "relaxed_in": "r²SCAN", "starting_structure": "a guess, made by putting other elements into another crystal's structure, and relaxing or resizing it with learned potentials"}, "values": {"r²SCAN_gap_without_the_coupling_eV": 1.75, "r²SCAN_gap_with_the_coupling_eV": 1.75, "valence_top_at": "Γ", "conduction_bottom_at": "Γ", "valence_spin_splitting_meV": 0, "valence_spin_splitting_coefficient_α_eV_Å": 0, "conduction_spin_splitting_meV": 0, "conduction_spin_splitting_coefficient_α_eV_Å": 0}, "ground_state": {"method": "r²SCAN", "program": "dft", "energy_above_hull_meV_per_atom": 98, "magnetic_order": "none"}, "notes_on_the_results": {"notes": ["Without the coupling, neither edge is a threefold level that lies clear of the other bands, so no split-off energy is given.", "The remaining notes are on the crystal's structure and ground state.", "Learned potentials relaxed some other structures of this formula and put them higher, and DFT didn't calculate them, so one may still be lower."]}, "run_times": {"this_property": ["r²SCAN+SOC single point with band energies (26 atoms, 24 k-points, with a search for the band edges over many further k-points): 26 s on 16 vCPUs (AMD EPYC)."]}}